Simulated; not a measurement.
{"material": "amorphous Si₀.₆Sc₀.₄O₁.₈ on GaN", "family": "amorphous insulators on GaN and silicon carbide", "design": {"channel": "GaN", "host": "Si", "guest": "Sc", "share": 0.4, "nitrogen": 0}, "what": "one cell of amorphous Si₀.₆Sc₀.₄O₁.₈", "formula": "Sc16O72Si24", "method": "Quenched from the melt with the learned potential PET-MAD, which also gave the vibrations, and relaxed with its cell in r²SCAN (our DFT code). The gap with vibrations is from one snapshot, so its difference from the gap at rest is noisy. A gap is at Γ. It passes over one filled level for every 20 anions, and up to as many empty ones that are spread over fewer than ten atoms. The optical permittivity is from r²SCAN in VASP.", "check_against_measurements": {"summary": "Barriers for holes were compared with 18 photoemission values from three groups, mostly of simple oxides on GaN. A change of insulator within one group's values was 0.63 eV off, against 1.03 eV for predicting no change, but among the metal oxides alone it was hardly better than predicting no change. Barriers for electrons failed the same check (1.6 eV off, no better than no change), and oxynitrides, the interface's own dipole and the other properties are unchecked.", "properties": {"barrier for holes": {"bar": "missed, with an error in a change of 0.63 eV, where 0.5 was allowed and predicting no change gives 1.03", "least_change_taken_as_resolved": "0.65 eV"}}, "failed": {"barrier for electrons": "an error in a change of 1.63 eV, against a bar of 0.50 and 1.60 for predicting no change"}}, "known_limit": "Against 12 measured cases on GaN and SiC, ten of this method's conduction edges were within about 0.8 eV, as often high as low. MgO's was about 3 eV too low, and that of an oxide of Al and Ti 1.5 eV too high. So a change in the barrier for electrons between insulators was no better than predicting none.", "caveats": ["By our own rule, a cell is partly crystallised if its cations' strongest Bragg peak is over half a perfect crystal's. Glassy ones have 0.15 to 0.4 of it, and some lie between.", "The hybrid's gaps of these glasses can miss those of real films by about 2 eV either way. Silica's is 9.9 eV against a measured 8.9 (Afanas'ev and Stesmans, 2000), and MgO's barriers on GaN are 2.3 eV for holes and 0.1 for electrons, against a measured 1.2 and 2.8 (Supardan and colleagues, 2019)."], "quench_ps": 14.1, "partly_crystallised": false, "density_g_cm3": 2.664, "optical_permittivity_zz": 2.691, "gap_ev": {"r2scan": 5.076, "hse06": 6.209, "dielectric_dependent_pbe0": 8.236, "dielectric_dependent_pbe0_with_vibrations": 7.659}, "cations": {"Sc": {"anions_around": 5.75, "median_bond_angstrom": 2.143}, "Si": {"anions_around": 4.0, "median_bond_angstrom": 1.62}}, "largest_force_left_ev_angstrom": 0.024, "structure_from_learned_potential": {"lattice_angstrom": [[11.708, 0.0, 0.0], [0.0, 11.708, 0.0], [0.0, 0.0, 11.708]], "sites_fractional": [["Sc", 0.2928, 0.9691, 0.4029], ["O", 0.7217, 0.3795, 0.5329], ["Si", 0.4719, 0.3231, 0.1268], ["O", 0.4452, 0.4565, 0.0835], ["Si", 0.5292, 0.5661, 0.104], ["Sc", 0.682, 0.8484, 0.7665], ["Sc", 0.8838, 0.9765, 0.2363], ["O", 0.8858, 0.3431, 0.7164], ["O", 0.5341, 0.5933, 0.2418], ["O", 0.9053, 0.6222, 0.1063], ["O", 0.4591, 0.3539, 0.4974], ["Si", 0.9751, 0.1884, 0.1473], ["Si", 0.6841, 0.0805, 0.8564], ["O", 0.6202, 0.5493, 0.4418], ["O", 0.0356, 0.4348, 0.8373], ["O", 0.2354, 0.846, 0.3111], ["O", 0.1898, 0.8784, 0.7671], ["Si", 0.0134, 0.3954, 0.7049], ["O", 0.8932, 0.2851, 0.0934], ["Sc", 0.1356, 0.2077, 0.3319], ["O", 0.9376, 0.0696, 0.0893], ["O", 0.3263, 0.2429, 0.6449], ["Sc", 0.9976, 0.9318, 0.0044], ["Si", 0.5047, 0.8483, 0.5088], ["O", 0.1298, 0.6381, 0.7845], ["O", 0.613, 0.9161, 0.0695], ["O", 0.5522, 0.2151, 0.6461], ["O", 0.1641, 0.0966, 0.7144], ["O", 0.5041, 0.6216, 0.8271], ["O", 0.8289, 0.1645, 0.5533], ["Si", 0.733, 0.8747, 0.0114], ["Si", 0.4488, 0.3076, 0.6284], ["O", 0.0126, 0.8871, 0.2766], ["O", 0.9534, 0.148, 0.2862], ["O", 0.8126, 0.803, 0.4764], ["Si", 0.856, 0.7251, 0.5796], ["Sc", 0.7483, 0.2484, 0.6597], ["O", 0.8077, 0.4366, 0.9555], ["Si", 0.1307, 0.8374, 0.2233], ["O", 0.0533, 0.4912, 0.2113], ["O", 0.7224, 0.7627, 0.9297], ["O", 0.9961, 0.7166, 0.5839], ["Si", 0.193, 0.209, 0.6232], ["Sc", 0.8596, 0.2397, 0.4101], ["O", 0.4876, 0.6812, 0.0416], ["O", 0.6595, 0.5428, 0.0667], ["Sc", 0.3592, 0.4193, 0.3703], ["Si", 0.3354, 0.6529, 0.5211], ["Si", 0.5088, 0.9568, 0.9829], ["Si", 0.4968, 0.5443, 0.7128], ["O", 0.9923, 0.3482, 0.3814], ["Sc", 0.2609, 0.1047, 0.1061], ["O", 0.0767, 0.8006, 0.9433], ["O", 0.7437, 0.9237, 0.305], ["Si", 0.0392, 0.6007, 0.1261], ["Si", 0.6551, 0.5789, 0.3074], ["Sc", 0.8921, 0.3048, 0.9009], ["O", 0.3446, 0.575, 0.4105], ["Si", 0.7228, 0.8083, 0.3708], ["O", 0.0708, 0.5651, 0.4181], ["O", 0.7562, 0.9706, 0.9071], ["O", 0.3845, 0.781, 0.4983], ["O", 0.3818, 0.9718, 0.0298], ["O", 0.1569, 0.9205, 0.111], ["O", 0.7164, 0.2309, 0.3311], ["O", 0.0984, 0.5609, 0.0063], ["O", 0.6021, 0.296, 0.0905], ["O", 0.4744, 0.3417, 0.2693], ["O", 0.8103, 0.5953, 0.5595], ["O", 0.11, 0.3068, 0.6655], ["O", 0.4145, 0.6053, 0.6238], ["O", 0.0233, 0.2046, 0.8667], ["O", 0.3221, 0.7395, 0.909], ["O", 0.3708, 0.0056, 0.7191], ["Si", 0.0742, 0.451, 0.3399], ["O", 0.8221, 0.7859, 0.6984], ["O", 0.7501, 0.1993, 0.8441], ["Si", 0.699, 0.5155, 0.553], ["Si", 0.4539, 0.7191, 0.9136], ["O", 0.1101, 0.7067, 0.1805], ["O", 0.7364, 0.6891, 0.2986], ["O", 0.2564, 0.0939, 0.2849], ["O", 0.2193, 0.9517, 0.5512], ["O", 0.9938, 0.9808, 0.8338], ["O", 0.6644, 0.0267, 0.7284], ["O", 0.9316, 0.6376, 0.861], ["O", 0.8459, 0.8741, 0.0878], ["O", 0.5638, 0.8546, 0.6344], ["O", 0.5923, 0.7986, 0.417], ["O", 0.1733, 0.0524, 0.9422], ["Sc", 0.8047, 0.6079, 0.976], ["Si", 0.0791, 0.6074, 0.5493], ["O", 0.5595, 0.0723, 0.9193], ["O", 0.1975, 0.3781, 0.3425], ["O", 0.1712, 0.1738, 0.4945], ["O", 0.1122, 0.2091, 0.1495], ["Sc", 0.6154, 0.3433, 0.3778], ["O", 0.5159, 0.848, 0.8855], ["Sc", 0.5113, 0.0413, 0.6434], ["Sc", 0.7405, 0.3857, 0.109], ["Si", 0.2438, 0.9696, 0.6823], ["Sc", 0.0387, 0.7802, 0.7807], ["O", 0.7125, 0.4565, 0.274], ["O", 0.2057, 0.6567, 0.5669], ["O", 0.0287, 0.5008, 0.6198], ["O", 0.3739, 0.2315, 0.0962], ["Sc", 0.2347, 0.8731, 0.9473], ["O", 0.4643, 0.9806, 0.4833], ["O", 0.4585, 0.4107, 0.7226], ["Si", 0.0831, 0.0868, 0.8418], ["Si", 0.054, 0.5704, 0.876], ["O", 0.6286, 0.5412, 0.6685]]}, "structure_after_r2scan": {"lattice_angstrom": [[11.442, -0.327, -0.133], [-0.327, 11.751, 0.05], [-0.133, 0.05, 11.809]], "sites_fractional": [["Sc", 0.301, 0.9646, 0.404], ["O", 0.7108, 0.3844, 0.5443], ["Si", 0.485, 0.3087, 0.1326], ["O", 0.4473, 0.4352, 0.081], ["Si", 0.5269, 0.5519, 0.1023], ["Sc", 0.6878, 0.8502, 0.7664], ["Sc", 0.889, 0.9718, 0.2315], ["O", 0.8854, 0.3465, 0.7249], ["O", 0.5237, 0.5713, 0.2426], ["O", 0.9017, 0.5858, 0.1115], ["O", 0.4606, 0.3628, 0.4889], ["Si", 0.9813, 0.1874, 0.1471], ["Si", 0.6888, 0.0769, 0.865], ["O", 0.6113, 0.5505, 0.4429], ["O", 0.0443, 0.4427, 0.8392], ["O", 0.2422, 0.845, 0.3053], ["O", 0.1837, 0.8858, 0.7617], ["Si", 0.0163, 0.4008, 0.709], ["O", 0.9069, 0.289, 0.0955], ["Sc", 0.1481, 0.2098, 0.3307], ["O", 0.9341, 0.0712, 0.0856], ["O", 0.3134, 0.2367, 0.611], ["Sc", 0.997, 0.9404, 0.9968], ["Si", 0.5087, 0.8544, 0.5108], ["O", 0.1257, 0.6523, 0.7821], ["O", 0.6137, 0.9001, 0.0706], ["O", 0.543, 0.2206, 0.6421], ["O", 0.1582, 0.1033, 0.7126], ["O", 0.4844, 0.6142, 0.8252], ["O", 0.8261, 0.1689, 0.5663], ["Si", 0.7333, 0.8641, 0.0114], ["Si", 0.4395, 0.3093, 0.6141], ["O", 0.0165, 0.888, 0.2848], ["O", 0.9623, 0.1406, 0.2824], ["O", 0.8107, 0.809, 0.4743], ["Si", 0.8555, 0.7308, 0.5755], ["Sc", 0.7448, 0.2523, 0.6653], ["O", 0.8028, 0.4323, 0.9558], ["Si", 0.1286, 0.8407, 0.2233], ["O", 0.0839, 0.4939, 0.2095], ["O", 0.722, 0.7568, 0.9245], ["O", 0.9972, 0.7194, 0.5746], ["Si", 0.1723, 0.2127, 0.6138], ["Sc", 0.8848, 0.2198, 0.4197], ["O", 0.4813, 0.6629, 0.0388], ["O", 0.6626, 0.5426, 0.0758], ["Sc", 0.3831, 0.4437, 0.3549], ["Si", 0.3327, 0.66, 0.5163], ["Si", 0.5088, 0.9442, 0.9846], ["Si", 0.4855, 0.5434, 0.7086], ["O", 0.9966, 0.3476, 0.3655], ["Sc", 0.2607, 0.0945, 0.1112], ["O", 0.0658, 0.8077, 0.9381], ["O", 0.7429, 0.9259, 0.3007], ["Si", 0.0426, 0.5951, 0.1259], ["Si", 0.6513, 0.5742, 0.3107], ["Sc", 0.8973, 0.3086, 0.9072], ["O", 0.339, 0.5899, 0.4034], ["Si", 0.7178, 0.8112, 0.3682], ["O", 0.0693, 0.5619, 0.4168], ["O", 0.7591, 0.9657, 0.912], ["O", 0.3785, 0.7933, 0.5007], ["O", 0.3804, 0.9588, 0.0295], ["O", 0.1532, 0.9261, 0.1117], ["O", 0.7365, 0.2295, 0.3435], ["O", 0.1018, 0.5726, 0.005], ["O", 0.6205, 0.295, 0.104], ["O", 0.4816, 0.3288, 0.2719], ["O", 0.8041, 0.6012, 0.5597], ["O", 0.1143, 0.3171, 0.6709], ["O", 0.4172, 0.611, 0.6136], ["O", 0.0274, 0.2101, 0.8677], ["O", 0.3099, 0.7338, 0.9164], ["O", 0.3716, 0.0161, 0.7263], ["Si", 0.0888, 0.4515, 0.3386], ["O", 0.8314, 0.7909, 0.6956], ["O", 0.7544, 0.1988, 0.8531], ["Si", 0.6882, 0.5178, 0.5573], ["Si", 0.4428, 0.7087, 0.9144], ["O", 0.0968, 0.714, 0.1761], ["O", 0.7253, 0.6935, 0.2963], ["O", 0.2617, 0.0932, 0.2956], ["O", 0.223, 0.9747, 0.5491], ["O", 0.9844, 0.987, 0.8275], ["O", 0.6654, 0.029, 0.7361], ["O", 0.9272, 0.6335, 0.8603], ["O", 0.8499, 0.8634, 0.088], ["O", 0.5684, 0.8547, 0.636], ["O", 0.5864, 0.8016, 0.4168], ["O", 0.1684, 0.0517, 0.9402], ["Sc", 0.8018, 0.601, 0.9735], ["Si", 0.0746, 0.6087, 0.5455], ["O", 0.5641, 0.0631, 0.9281], ["O", 0.2139, 0.383, 0.3507], ["O", 0.1121, 0.1797, 0.4952], ["O", 0.1234, 0.2059, 0.1505], ["Sc", 0.6277, 0.332, 0.382], ["O", 0.5111, 0.8388, 0.8863], ["Sc", 0.5131, 0.0466, 0.6465], ["Sc", 0.7616, 0.3951, 0.1207], ["Si", 0.2407, 0.9825, 0.682], ["Sc", 0.0263, 0.7846, 0.7755], ["O", 0.7171, 0.4594, 0.2844], ["O", 0.205, 0.659, 0.5683], ["O", 0.0224, 0.5038, 0.62], ["O", 0.3889, 0.2098, 0.0976], ["Sc", 0.2324, 0.8722, 0.9419], ["O", 0.4764, 0.9871, 0.4857], ["O", 0.4391, 0.4095, 0.7103], ["Si", 0.0801, 0.0936, 0.8388], ["Si", 0.0558, 0.5789, 0.8752], ["O", 0.6223, 0.5455, 0.6728]]}, "run_times": ["r²SCAN and HSE06 on the channel's crystal in our DFT code (4 atoms): 11 s on 16 vCPUs (Intel Xeon).", "melt, quench and vibrations of the glass with PET-MAD, 6 runs (112 atoms): 978 to 3,005 s each on 4 vCPUs (AMD EPYC, Intel Xeon).", "r²SCAN relaxation of the glass in our DFT code, 6 runs (112 atoms): 117 to 459 s each on 16 vCPUs (AMD EPYC).", "levels of the glass in our DFT code, once with HSE06 and twice with dielectric-dependent PBE0, 6 runs (112 atoms): 226 to 379 s each on 16 vCPUs (AMD EPYC, Intel Xeon).", "melt and quench of the insulator on the channel with PET-MAD, 10 runs (289 atoms): 1,068 to 1,931 s each on 16 vCPUs (AMD EPYC, Intel Xeon).", "r²SCAN relaxation of the stack in our DFT code, 10 runs (379 atoms): 428 to 923 s each on 16 vCPUs (AMD EPYC, Intel Xeon)."]}